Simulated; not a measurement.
{"series": "Binding of C₃H₄N₂, to give Cu(II) with n × imidazole, at a net charge of +2", "what_changes": "the number of ligands, n", "about": "These values are gathered from the members' own records, and the series may have further members that aren't given here. A pair of members is compared in the methods that have both. The methods disagree on it if two put it in opposite orders, each by more than any stated margin, and it's otherwise too close to tell if one is within that margin. Signs are counted likewise. A percentage is null where the mean size is within the margin. Agreement between methods doesn't show that they're right.", "quantities": [{"quantity": "log₁₀ K of binding, with 12 outer waters", "methods_and_checks": ["Single points in def2-TZVPD and SMD water, with any CCSD(T) in a local approximation (DLPNO) and near its basis limit, on B3LYP-D4's structures and vibrations of the lowest forms that a learned potential proposed, at 25 °C. Any CCSD(T) has ωB97M-V's outer waters. All methods share their arrangements, which scatter by about 6 kJ/mol a solute, so small differences between members may be chance. Against 553 binding constants that were measured, or follow from measured constants, ωB97M-V's values with 12 outer waters were 2.5 powers of ten off on average (50% of their mean size), with a mean error of +1.8. The other methods' average misses were: PBE0-D3(BJ) 3.3, r²SCAN-D4 2.9, CCSD(T) 2.5 (on 131). Between like-charged cases that differ only in the ion or the ligand, the 2741 changes were off by 67% of their measured mean size, and 92% of the 1754 of a power of ten or more had the right sign. Within one oxidation state, the 2708 changes were off by 67% of their measured mean size, and 92% of the 1736 of a power of ten or more had the right sign. The check of ωB97M-V, whose marks were 2 powers of ten, 50% and 85%, was missed."], "members": [{"member": "n = 1", "note": "[Cu(H₂O)₆]²⁺ + C₃H₄N₂ ⇌ [Cu(C₃H₄N₂)(H₂O)₄]²⁺ + 2 H₂O.", "ωB97M-V": 5.6, "PBE0-D3(BJ)": 7.6, "r²SCAN-D4": 6.2}, {"member": "n = 2", "note": "[Cu(C₃H₄N₂)(H₂O)₄]²⁺ + C₃H₄N₂ ⇌ [Cu(C₃H₄N₂)₂(H₂O)₃]²⁺ + H₂O.", "ωB97M-V": 4.9, "PBE0-D3(BJ)": 3.9, "r²SCAN-D4": 4.8}, {"member": "n = 3", "note": "[Cu(C₃H₄N₂)₂(H₂O)₃]²⁺ + C₃H₄N₂ ⇌ [Cu(C₃H₄N₂)₃(H₂O)₂]²⁺ + H₂O.", "ωB97M-V": 4.3, "PBE0-D3(BJ)": 4.8, "r²SCAN-D4": 3.6}], "agreement": {"margin": 0.5, "all methods": {"on_each_member's_sign": {"agree": 3, "disagree": 0}, "on_each_pair's_order": {"agree": 2, "disagree": 1}}, "PBE0-D3(BJ) against ωB97M-V": {"on_each_member's_sign": {"agree": 3, "disagree": 0}, "on_each_pair's_order": {"agree": 2, "disagree": 1}, "mean_difference": 0.5, "mean_absolute_difference_as_percent_of_the_mean_size": 23.6, "mean_absolute_difference_in_changes_between_members_as_percent_of_their_mean_size": 230.8}, "r²SCAN-D4 against ωB97M-V": {"on_each_member's_sign": {"agree": 3, "disagree": 0}, "on_each_pair's_order": {"agree": 3, "disagree": 0}, "mean_difference": -0.0667, "mean_absolute_difference_as_percent_of_the_mean_size": 9.5, "mean_absolute_difference_in_changes_between_members_as_percent_of_their_mean_size": 100.0}}}, {"quantity": "log₁₀ K of binding, with no outer waters", "methods_and_checks": ["Single points in def2-TZVPD and SMD water, with any CCSD(T) in a local approximation (DLPNO) and near its basis limit, on B3LYP-D4's structures and vibrations of the lowest forms that a learned potential proposed, at 25 °C. Each species' form was chosen by ωB97M-V, allowing for outer waters, and so needn't be its lowest without them, or in another method. Against 553 binding constants that were measured, or follow from measured constants, ωB97M-V's values with no outer waters were 9.3 powers of ten off on average (185% of their mean size), with a mean error of +9.3. The other methods' average misses were: PBE0-D3(BJ) 10.0, r²SCAN-D4 10.1, LC-ωPBE-D3(BJ) 10.4, CCSD(T) 9.1 (on 188). Between like-charged cases that differ only in the ion or the ligand, the 2741 changes were off by 121% of their measured mean size, and 93% of the 1754 of a power of ten or more had the right sign. Within one oxidation state, the 2708 changes were off by 120% of their measured mean size, and 93% of the 1736 of a power of ten or more had the right sign. The check of ωB97M-V, whose marks were 2 powers of ten, 50% and 85%, was missed."], "members": [{"member": "n = 1", "note": "[Cu(H₂O)₆]²⁺ + C₃H₄N₂ ⇌ [Cu(C₃H₄N₂)(H₂O)₄]²⁺ + 2 H₂O.", "ωB97M-V": 5.6, "PBE0-D3(BJ)": 6.9, "r²SCAN-D4": 6.1, "LC-ωPBE-D3(BJ)": 8.5}, {"member": "n = 2", "note": "[Cu(C₃H₄N₂)(H₂O)₄]²⁺ + C₃H₄N₂ ⇌ [Cu(C₃H₄N₂)₂(H₂O)₄]²⁺.", "ωB97M-V": 5.6, "PBE0-D3(BJ)": 5.5, "r²SCAN-D4": 6.0, "LC-ωPBE-D3(BJ)": 6.2}, {"member": "n = 3", "note": "[Cu(C₃H₄N₂)₂(H₂O)₄]²⁺ + C₃H₄N₂ ⇌ [Cu(C₃H₄N₂)₃(H₂O)₂]²⁺ + 2 H₂O.", "ωB97M-V": 5.5, "PBE0-D3(BJ)": 6.5, "r²SCAN-D4": 5.9, "LC-ωPBE-D3(BJ)": 8.0}], "agreement": {"margin": 0.5, "all methods": {"on_each_member's_sign": {"agree": 3, "disagree": 0}, "on_each_pair's_order": {"agree": 0, "disagree": 0, "too_close_to_tell": 3}}, "PBE0-D3(BJ) against ωB97M-V": {"on_each_member's_sign": {"agree": 3, "disagree": 0}, "on_each_pair's_order": {"agree": 0, "disagree": 0, "too_close_to_tell": 3}, "mean_difference": 0.733, "mean_absolute_difference_as_percent_of_the_mean_size": 14.4, "mean_absolute_difference_in_changes_between_members_as_percent_of_their_mean_size": null}, "r²SCAN-D4 against ωB97M-V": {"on_each_member's_sign": {"agree": 3, "disagree": 0}, "on_each_pair's_order": {"agree": 0, "disagree": 0, "too_close_to_tell": 3}, "mean_difference": 0.433, "mean_absolute_difference_as_percent_of_the_mean_size": 7.8, "mean_absolute_difference_in_changes_between_members_as_percent_of_their_mean_size": null}, "LC-ωPBE-D3(BJ) against ωB97M-V": {"on_each_member's_sign": {"agree": 3, "disagree": 0}, "on_each_pair's_order": {"agree": 0, "disagree": 0, "too_close_to_tell": 3}, "mean_difference": 2.0, "mean_absolute_difference_as_percent_of_the_mean_size": 35.9, "mean_absolute_difference_in_changes_between_members_as_percent_of_their_mean_size": null}}}, {"quantity": "the product's shortest bond from the centre to that ligand, in Å", "methods_and_checks": ["B3LYP-D4 in C-PCM water, with no outer waters. Each species' form was chosen by ωB97M-V, allowing for outer waters, and so needn't be its lowest without them, or in another method."], "members": [{"member": "n = 1", "note": "In [Cu(C₃H₄N₂)(H₂O)₄]²⁺.", "B3LYP-D4": 1.955}, {"member": "n = 2", "note": "In [Cu(C₃H₄N₂)₂(H₂O)₄]²⁺.", "B3LYP-D4": 1.987}, {"member": "n = 3", "note": "In [Cu(C₃H₄N₂)₃(H₂O)₂]²⁺.", "B3LYP-D4": 1.986}]}]}